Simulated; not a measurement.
{"formula": "InGa2Br8", "space_group": "C2/m", "property": "magnetic ground state among collinear orders", "method": {"name": "r²SCAN+rVV10", "program": "dft", "known_error": "On insulators without a U in our tests, it told rightly whether a magnet has a net moment or is an antiferromagnet in 124 of 135, missed measured ordered moments by 0.4 μB on average, and gave an order to 9 of 22 that really have none. Its competing phases and elements may have used any of our builds. Put on one zero, their energies agreed within 0.13 meV per atom in nine of ten, but about one magnetic run in fifty ended in another state."}, "notes": ["The moments are spins alone, and a site's is that within a sphere whose radius is about 0.4 of its atom's shortest bond.", "A label such as Br1 counts that element's sites, in the structure's order."], "caution": "Some of these results are doubtful; see the notes after them.", "values": {"magnetic_order": "antiferromagnetic", "kind_of_order_is_decided_in_this_method": true, "net_moment_μB_per_formula_unit": 0.0, "site_moments_μB": {"In": [0.3, -0.3], "Br1": [0.04, -0.04], "Br3": [0.05, -0.05]}, "list_of_orders": [{"order": "the ground state's order (spins opposed in all of the In–In pairs at 6.54 Å and all at 7.96 Å)", "energy_meV_per_magnetic_atom": -23}, {"order": "spins opposed in none of the In–In pairs at 6.54 Å and all at 7.96 Å", "energy_meV_per_magnetic_atom": -19.7}, {"order": "spins opposed in all of the In–In pairs at 6.54 Å and half at 7.96 Å", "energy_meV_per_magnetic_atom": -13.5}, {"order": "spins opposed in none of the In–In pairs at 6.54 Å and half at 7.96 Å", "energy_meV_per_magnetic_atom": -10.5}, {"order": "parallel spins", "energy_meV_per_magnetic_atom": 0}]}, "structure": {"cell": {"a": 13.647, "b": 8.066, "c": 6.537, "beta": 95.54}, "sites": [["In", "2a", 0, 0, 0], ["Ga", "4i", 0.1862, 0, 0.6329], ["Br", "4i", 0.1817, 0, 0.271], ["Br", "4i", 0.348, 0, 0.7641], ["Br", "8j", 0.0967, 0.2304, 0.7415]], "relaxed_in": "r²SCAN+rVV10", "starting_structure": "a calculated one from the Alexandria database"}, "ground_state": {"method": "r²SCAN+rVV10", "program": "dft", "energy_above_hull_meV_per_atom": 62}, "notes_on_the_results": {"notes": ["By their coarse meshes of k-points, the list's energies can be several meV off.", "The crystal's relaxation moved far from the starting structure.", "Spins are opposed in all of the In–In pairs at 6.54 Å and in all at 7.93 Å. With its spins parallel, the net moment is 0.98 μB per formula unit, which counts the spin outside the spheres too.", "This is the lowest state found from 11 collinear starts. The list's distances and energies, per In, are from rougher runs with fewer k-points, on the structure relaxed from parallel spins. With the two compared states relaxed and with the full k-points, this state lies 25 meV per In below parallel spins. The list leaves out further states, from −2.0 up. In the list, the state at 0 is a metal.", "In r²SCAN+rVV10, a gap as narrow as this crystal's is often half the real one, or less."]}}